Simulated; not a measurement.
{"material": "amorphous Hf₀.₇Mg₀.₃O₁.₄₆N₀.₁₆ on GaN", "family": "amorphous insulators on GaN and silicon carbide", "design": {"channel": "GaN", "host": "Hf", "guest": "Mg", "share": 0.3, "nitrogen": 0.1}, "what": "one cell of amorphous Hf₀.₇Mg₀.₃O₁.₄₆N₀.₁₆", "formula": "Hf28Mg12N6O59", "method": "Quenched from the melt with the learned potential PET-MAD, which also gave the vibrations, and relaxed with its cell in r²SCAN (our DFT code). The gap with vibrations is from one snapshot, so its difference from the gap at rest is noisy. A gap is at Γ. It passes over one filled level for every 20 anions, and up to as many empty ones that are spread over fewer than ten atoms. The optical permittivity is from r²SCAN in VASP.", "check_against_measurements": {"summary": "Barriers for holes were compared with 18 photoemission values from three groups, mostly of simple oxides on GaN. A change of insulator within one group's values was 0.63 eV off, against 1.03 eV for predicting no change, but among the metal oxides alone it was hardly better than predicting no change. Barriers for electrons failed the same check (1.6 eV off, no better than no change), and oxynitrides, the interface's own dipole and the other properties are unchecked.", "properties": {"barrier for holes": {"bar": "missed, with an error in a change of 0.63 eV, where 0.5 was allowed and predicting no change gives 1.03", "least_change_taken_as_resolved": "0.65 eV"}}, "failed": {"barrier for electrons": "an error in a change of 1.63 eV, against a bar of 0.50 and 1.60 for predicting no change"}}, "known_limit": "Against 12 measured cases on GaN and SiC, ten of this method's conduction edges were within about 0.8 eV, as often high as low. MgO's was about 3 eV too low, and that of an oxide of Al and Ti 1.5 eV too high. So a change in the barrier for electrons between insulators was no better than predicting none.", "caveats": ["By our own rule, a cell is partly crystallised if its cations' strongest Bragg peak is over half a perfect crystal's. Glassy ones have 0.15 to 0.4 of it, and some lie between.", "The hybrid's gaps of these glasses can miss those of real films by about 2 eV either way. Silica's is 9.9 eV against a measured 8.9 (Afanas'ev and Stesmans, 2000), and MgO's barriers on GaN are 2.3 eV for holes and 0.1 for electrons, against a measured 1.2 and 2.8 (Supardan and colleagues, 2019)."], "quench_ps": 13.8, "partly_crystallised": false, "density_g_cm3": 8.023, "optical_permittivity_zz": 4.039, "gap_ev": {"r2scan": 3.962, "hse06": 4.914, "dielectric_dependent_pbe0": 5.646, "dielectric_dependent_pbe0_with_vibrations": 5.584}, "cations": {"Hf": {"anions_around": 6.214, "median_bond_angstrom": 2.104}, "Mg": {"anions_around": 5.333, "median_bond_angstrom": 2.082}}, "largest_force_left_ev_angstrom": 0.052, "structure_from_learned_potential": {"lattice_angstrom": [[10.952, 0.0, 0.0], [0.0, 10.952, 0.0], [0.0, 0.0, 10.952]], "sites_fractional": [["O", 0.4169, 0.0876, 0.0603], ["O", 0.7972, 0.3688, 0.1101], ["O", 0.2259, 0.8116, 0.5506], ["O", 0.8123, 0.3824, 0.8762], ["O", 0.8436, 0.9552, 0.176], ["O", 0.2767, 0.079, 0.6081], ["Mg", 0.8843, 0.7815, 0.2478], ["Mg", 0.7859, 0.8714, 0.0155], ["Hf", 0.455, 0.1805, 0.907], ["O", 0.4049, 0.6529, 0.6961], ["Hf", 0.6108, 0.3743, 0.1512], ["O", 0.5814, 0.6747, 0.5418], ["N", 0.4931, 0.3381, 0.0039], ["Mg", 0.8582, 0.0231, 0.4822], ["Mg", 0.1587, 0.1465, 0.4596], ["O", 0.5966, 0.7015, 0.3072], ["Hf", 0.0071, 0.0329, 0.2245], ["Mg", 0.6161, 0.5245, 0.3837], ["O", 0.4085, 0.5437, 0.4487], ["O", 0.7848, 0.0321, 0.9136], ["Hf", 0.8485, 0.5298, 0.0213], ["Hf", 0.3172, 0.1502, 0.2073], ["Hf", 0.6639, 0.0365, 0.2229], ["O", 0.4519, 0.3301, 0.753], ["N", 0.1552, 0.6742, 0.78], ["O", 0.3068, 0.5366, 0.9446], ["Hf", 0.1557, 0.6675, 0.2193], ["O", 0.2859, 0.0573, 0.36], ["O", 0.788, 0.6809, 0.6726], ["N", 0.1228, 0.9836, 0.8732], ["Hf", 0.8159, 0.2137, 0.9793], ["O", 0.7713, 0.1255, 0.3616], ["O", 0.4068, 0.3175, 0.2439], ["O", 0.9604, 0.3809, 0.3322], ["Mg", 0.8326, 0.2784, 0.268], ["O", 0.5291, 0.7392, 0.9011], ["Hf", 0.9604, 0.715, 0.7389], ["N", 0.9681, 0.1841, 0.8686], ["O", 0.0275, 0.6789, 0.5593], ["Hf", 0.1621, 0.885, 0.0286], ["O", 0.1392, 0.691, 0.0376], ["O", 0.5784, 0.1278, 0.5781], ["O", 0.9974, 0.6495, 0.3071], ["Mg", 0.077, 0.3506, 0.1903], ["Hf", 0.7545, 0.4897, 0.6202], ["Hf", 0.5945, 0.7233, 0.7231], ["Hf", 0.2587, 0.2843, 0.6861], ["O", 0.3324, 0.831, 0.0187], ["O", 0.9516, 0.1911, 0.1354], ["O", 0.6608, 0.8871, 0.6875], ["Mg", 0.487, 0.9183, 0.9881], ["O", 0.0598, 0.8509, 0.1924], ["Hf", 0.2121, 0.9314, 0.6967], ["Hf", 0.4489, 0.7316, 0.4049], ["O", 0.8592, 0.8499, 0.4219], ["O", 0.842, 0.068, 0.66], ["O", 0.0194, 0.8944, 0.6642], ["O", 0.5241, 0.0244, 0.8467], ["N", 0.6139, 0.5295, 0.7436], ["O", 0.3462, 0.284, 0.5135], ["O", 0.9466, 0.475, 0.6329], ["O", 0.2754, 0.464, 0.6558], ["Hf", 0.662, 0.0617, 0.7289], ["Hf", 0.4638, 0.4788, 0.6319], ["O", 0.2251, 0.4948, 0.2164], ["O", 0.9406, 0.5868, 0.872], ["O", 0.2804, 0.1811, 0.8421], ["O", 0.1179, 0.3714, 0.814], ["Mg", 0.6722, 0.2523, 0.4791], ["O", 0.6199, 0.8903, 0.1073], ["Hf", 0.9393, 0.9998, 0.8053], ["Mg", 0.6104, 0.6836, 0.1227], ["O", 0.6587, 0.519, 0.0131], ["Mg", 0.0386, 0.8439, 0.4831], ["O", 0.3499, 0.869, 0.78], ["O", 0.2981, 0.7382, 0.2988], ["O", 0.6771, 0.1773, 0.1165], ["O", 0.0906, 0.2409, 0.6076], ["Hf", 0.2949, 0.4011, 0.3797], ["O", 0.6721, 0.358, 0.3202], ["O", 0.7929, 0.3052, 0.621], ["Hf", 0.1349, 0.1647, 0.9566], ["O", 0.6521, 0.2185, 0.855], ["Hf", 0.4294, 0.063, 0.4772], ["O", 0.182, 0.2628, 0.3157], ["O", 0.2265, 0.2906, 0.0703], ["O", 0.4984, 0.5237, 0.1774], ["O", 0.9011, 0.8307, 0.8729], ["O", 0.1625, 0.5143, 0.4534], ["Hf", 0.3444, 0.7109, 0.8702], ["Hf", 0.2079, 0.6343, 0.603], ["Hf", 0.9553, 0.3043, 0.7138], ["Hf", 0.6177, 0.4019, 0.8712], ["O", 0.0214, 0.4699, 0.0616], ["Hf", 0.3555, 0.4338, 0.0897], ["O", 0.8039, 0.6948, 0.1026], ["O", 0.4712, 0.8934, 0.4779], ["O", 0.0283, 0.0305, 0.4084], ["O", 0.7895, 0.5639, 0.4517], ["Mg", 0.7436, 0.7401, 0.4937], ["Hf", 0.1173, 0.5311, 0.9101], ["O", 0.6035, 0.415, 0.531], ["Hf", 0.9762, 0.5213, 0.4401], ["N", 0.1639, 0.0552, 0.1154], ["O", 0.5125, 0.0918, 0.3105]]}, "structure_after_r2scan": {"lattice_angstrom": [[11.071, 0.038, -0.118], [0.038, 10.908, -0.242], [-0.118, -0.242, 10.833]], "sites_fractional": [["O", 0.4149, 0.0905, 0.0557], ["O", 0.7998, 0.3693, 0.1024], ["O", 0.2207, 0.7977, 0.5401], ["O", 0.8117, 0.3837, 0.868], ["O", 0.8458, 0.9544, 0.179], ["O", 0.2759, 0.0792, 0.6013], ["Mg", 0.8857, 0.7843, 0.253], ["Mg", 0.7959, 0.872, 0.0166], ["Hf", 0.4604, 0.1793, 0.9029], ["O", 0.4063, 0.6467, 0.6994], ["Hf", 0.6198, 0.3731, 0.1493], ["O", 0.5799, 0.6753, 0.5407], ["N", 0.494, 0.3382, 0.0065], ["Mg", 0.8707, 0.0276, 0.4823], ["Mg", 0.1617, 0.1382, 0.4547], ["O", 0.5864, 0.708, 0.3033], ["Hf", 0.0082, 0.0343, 0.2216], ["Mg", 0.6221, 0.5336, 0.3762], ["O", 0.3714, 0.558, 0.4689], ["O", 0.7902, 0.0222, 0.9056], ["Hf", 0.8508, 0.5279, 0.0143], ["Hf", 0.3019, 0.1496, 0.1934], ["Hf", 0.673, 0.0391, 0.2253], ["O", 0.4667, 0.3281, 0.7566], ["N", 0.1602, 0.6744, 0.7865], ["O", 0.3085, 0.5379, 0.9558], ["Hf", 0.1573, 0.6778, 0.2181], ["O", 0.2971, 0.0627, 0.3488], ["O", 0.7907, 0.68, 0.6898], ["N", 0.134, 0.9955, 0.8524], ["Hf", 0.818, 0.2114, 0.9796], ["O", 0.7857, 0.13, 0.3626], ["O", 0.3932, 0.31, 0.2481], ["O", 0.9573, 0.396, 0.3184], ["Mg", 0.8369, 0.2789, 0.2676], ["O", 0.5269, 0.7416, 0.9088], ["Hf", 0.97, 0.713, 0.7452], ["N", 0.9652, 0.1836, 0.8693], ["O", 0.0297, 0.6686, 0.5725], ["Hf", 0.138, 0.8795, 0.0054], ["O", 0.1375, 0.6855, 0.0369], ["O", 0.5802, 0.1274, 0.5865], ["O", 0.0137, 0.6709, 0.3306], ["Mg", 0.0745, 0.3541, 0.1874], ["Hf", 0.7476, 0.4929, 0.6154], ["Hf", 0.5861, 0.7226, 0.7269], ["Hf", 0.2433, 0.2832, 0.6865], ["O", 0.3141, 0.8417, 0.005], ["O", 0.9435, 0.1893, 0.1384], ["O", 0.6715, 0.8794, 0.674], ["Mg", 0.4806, 0.9199, 0.988], ["O", 0.0577, 0.8522, 0.184], ["Hf", 0.2182, 0.9285, 0.685], ["Hf", 0.4434, 0.7321, 0.4074], ["O", 0.8542, 0.8512, 0.4283], ["O", 0.8491, 0.0845, 0.661], ["O", 0.0161, 0.889, 0.6593], ["O", 0.5311, 0.0181, 0.8436], ["N", 0.6117, 0.5314, 0.7436], ["O", 0.3468, 0.2935, 0.5213], ["O", 0.9363, 0.4634, 0.6271], ["O", 0.274, 0.4614, 0.6818], ["Hf", 0.6668, 0.0548, 0.73], ["Hf", 0.4588, 0.4675, 0.6346], ["O", 0.2219, 0.4995, 0.2251], ["O", 0.9463, 0.5858, 0.8714], ["O", 0.2886, 0.1899, 0.8382], ["O", 0.1119, 0.3586, 0.8173], ["Mg", 0.6625, 0.2474, 0.4684], ["O", 0.6231, 0.8934, 0.1048], ["Hf", 0.9473, 0.0008, 0.8011], ["Mg", 0.6167, 0.6972, 0.1179], ["O", 0.6578, 0.5221, 0.0188], ["Mg", 0.0342, 0.8235, 0.4782], ["O", 0.3532, 0.8624, 0.7684], ["O", 0.3064, 0.7444, 0.284], ["O", 0.6804, 0.1766, 0.1181], ["O", 0.0815, 0.2324, 0.6035], ["Hf", 0.2851, 0.3971, 0.3811], ["O", 0.6826, 0.3598, 0.3188], ["O", 0.776, 0.3067, 0.6125], ["Hf", 0.1379, 0.1696, 0.9429], ["O", 0.6566, 0.2151, 0.8592], ["Hf", 0.4336, 0.0677, 0.4786], ["O", 0.17, 0.2581, 0.3153], ["O", 0.2225, 0.2938, 0.0712], ["O", 0.5004, 0.51, 0.1991], ["O", 0.9504, 0.8404, 0.9017], ["O", 0.1491, 0.4877, 0.4732], ["Hf", 0.341, 0.708, 0.8714], ["Hf", 0.2147, 0.6222, 0.6003], ["Hf", 0.9373, 0.2917, 0.7049], ["Hf", 0.6166, 0.4021, 0.8684], ["O", 0.0202, 0.4702, 0.0596], ["Hf", 0.3591, 0.433, 0.0991], ["O", 0.8091, 0.6974, 0.1002], ["O", 0.4596, 0.8954, 0.4869], ["O", 0.0349, 0.0214, 0.405], ["O", 0.7877, 0.5747, 0.4538], ["Mg", 0.7404, 0.7596, 0.5191], ["Hf", 0.1208, 0.5269, 0.912], ["O", 0.5915, 0.4217, 0.518], ["Hf", 0.9703, 0.5258, 0.4441], ["N", 0.1515, 0.0547, 0.0995], ["O", 0.5406, 0.0969, 0.3336]]}, "run_times": ["r²SCAN and HSE06 on the channel's crystal in our DFT code (4 atoms): 11 s on 16 vCPUs (Intel Xeon).", "melt, quench and vibrations of the glass with PET-MAD, 6 runs (105 atoms): 1,005 to 2,029 s each on 4 vCPUs (AMD EPYC, Intel Xeon).", "r²SCAN relaxation of the glass in our DFT code, 6 runs (105 atoms): 197 to 789 s each on 16 vCPUs (Intel Xeon).", "levels of the glass in our DFT code, once with HSE06 and twice with dielectric-dependent PBE0, 6 runs (105 atoms): 624 to 1,485 s each on 16 vCPUs (Intel Xeon).", "melt and quench of the insulator on the channel with PET-MAD, 10 runs (289 atoms): 1,126 to 2,081 s each on 16 vCPUs (AMD EPYC).", "r²SCAN relaxation of the stack in our DFT code, 10 runs (379 atoms): 362 to 1,571 s each on 16 vCPUs (Intel Xeon)."]}